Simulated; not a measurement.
{"material": "VPd₃ on GaN(000-1)", "family": "contacts to nitride semiconductors", "design": {"semiconductor": "GaN", "face": "(000-1)", "contact": "VPd3"}, "name": "VPd₃ on GaN(000-1)", "semiconductor": "GaN", "semiconductor_face": "(000-1)", "contact": "VPd3", "contact_structure": "relaxed from COD 2311010", "contact_space_group": "I4/mmm", "spin": "none, so any magnetic order is left out", "terminating_element": null, "segregated_element": null, "method": "Periodic cells of alternating semiconductor and contact, each with two interfaces and its own orientation of the contact, which takes the strain. The learned potential PET-MAD chose each cell's endings and arrangement. Our DFT code then relaxed all but the semiconductor's middle in r²SCAN (PAW, 480 eV). A barrier joins r²SCAN's Fermi level to the bulk's HSE06 band edges through the electrostatic potential in that middle, with spin–orbit coupling in the valence edge. It is the named face's, and the interface energy is the mean of that face's and the opposite one's. The interface energy is against the bulk semiconductor and the strained contact, whose strain energy is the learned potential's, at the chemical potentials given, which are in the middle of any range that is left free, and against the pure element for any added atoms. That with no reservoir has each cell at the potentials that favour it least, of those that the two crystals allow. A relaxation has settled once its forces are under 0.12 eV/Å and the next step promises under 0.03 eV, or once they are under 0.35 eV/Å and two steps have gained under 0.03 eV.", "check_against_measurements": {"summary": "This method failed its comparison with measurements on such contacts. Against published electron barriers of 13 contacts on GaN and AlN, it was 1.16 eV off (root mean square), though studies of n-type and p-type layers differ by more than that among themselves. Within one study, the difference between two contacts was 1.00 eV off, which is worse than the 0.42 eV of predicting none. AlGaN₂, BN, most compounds and interface energies are unchecked. That comparison came before the search was made to favour stoichiometric faces, and a rerun of most of its cases was still worse than predicting none. The calculated gaps of GaN and AlN are 3.15 and 5.61 eV, against a measured 3.43 (Liu et al., MRS Proceedings) and 6.02 (Physical Review B 82, 075208, 2010). So these values are this method's, and aren't known to be a real contact's.", "properties": {}}, "notes": ["on this polar face the barrier is rough, as the potential's slope in the semiconductor's middle is followed in a straight line to the face", "every interface is clean and at 0 K; the search lets the outer 3 to 4 Å of each crystal mix, which for a reactive metal can take up most or all of the contact, as that may be only 11 Å thick", "the search is short and can miss the lowest arrangement, and the barriers have no image lowering or band bending", "the k-mesh is shifted to leave out the zone's centre, so states at a band's very edge aren't sampled; a negative barrier means that the Fermi level lies in the band, and its size is rough", "VASP supplied the band edges' small steps from the k-mesh to the true extrema, and the spin–orbit shift", "in choosing the cells, any more or less N than a stoichiometric face has was priced at whichever end of the semiconductor's range of chemical potentials favours it least", "the search could add or remove outer atoms, so the element that meets the contact needn't be the one that usually ends this face"], "caution": "Some of these results are doubtful; see the notes after them.", "electron_barrier_eV": 1.49, "hole_barrier_eV": 1.66, "hse06_band_gap_eV": 3.15, "interface_energy_J_per_m2": 1.22, "interface_energy_with_no_reservoir_J_per_m2": 1.51, "values_are": "means over the cells", "cells_without_a_result": 0, "barrier_standard_error_eV": 0.19, "barrier_standard_error_is": "from the 0.27 eV by which such a contact's cells usually scatter", "chemical_potentials_against_the_elements_eV": {"Ga": -0.65, "N": -0.65, "V": -0.49, "Pd": -0.16}, "cells": [{"contact_face": "(112)", "contact_strains_percent": [1.7, 1.1], "area_angstrom2": 52.8, "formula": "Ga54N54Pd36V12", "electron_barrier_eV": 1.32, "hole_barrier_eV": 1.83, "interface_energy_J_per_m2": 1.33, "rough_electron_barrier_at_the_opposite_face_eV": 0.87, "k_mesh": [6, 4, 1], "largest_force_eV_per_angstrom": 0.094, "relaxation_settled": true, "thickest_mixed_layer_angstrom": 2.6, "contact_atoms": 48, "contact_atoms_over_3.6_angstrom_from_the_semiconductors": 29, "structure_from_the_learned_potential": {"lattice_angstrom": [[4.783, 2.761, 0.0], [-4.783, 8.284, 0.0], [2.691, -1.087, 36.821]], "species": ["V", "V", "Pd", "Pd", "Pd", "Pd", "Pd", "Pd", "V", "Ga", "Pd", "Pd", "Pd", "Pd", "Pd", "Pd", "Ga", "Ga", "Ga", "Ga", "V", "Ga", "N", "N", "N", "N", "N", "N", "Ga", "Ga", "Ga", "Ga", "Ga", "Ga", "N", "N", "N", "N", "N", "N", "Ga", "Ga", "Ga", "Ga", "Ga", "Ga", "N", "N", "N", "N", "N", "N", "Ga", "Ga", "Ga", "Ga", "Ga", "Ga", "N", "N", "N", "N", "N", "N", "Ga", "Ga", "Ga", "Ga", "Ga", "Ga", "N", "N", "N", "N", "N", "N", "Ga", "Ga", "Ga", "Ga", "Ga", "Ga", "N", "N", "N", "N", "N", "N", "Ga", "Ga", "Ga", "Ga", "Ga", "Ga", "N", "N", "N", "N", "N", "N", "Ga", "Ga", "Ga", "Ga", "Ga", "Ga", "N", "N", "N", "N", "N", "N", "Ga", "Ga", "Ga", "Ga", "Ga", "Ga", "N", "N", "N", "N", "N", "N", "Pd", "V", "V", "Pd", "Pd", "Pd", "Pd", "Pd", "Pd", "Pd", "Pd", "Pd", "Pd", "V", "Pd", "V", "V", "V", "Pd", "Pd", "Pd", "Pd", "Pd", "Pd", "V", "V", "Pd", "Pd", "Pd", "Pd", "Pd", "Pd"], "cartesian_positions_angstrom": [[0.597, 9.474, -15.306], [3.041, 5.318, -15.249], [0.564, 3.965, -15.327], [-1.777, 8.118, -15.293], [-1.805, 5.331, -15.324], [0.594, 6.683, -15.319], [0.609, 1.156, -15.304], [3.018, 2.589, -15.281], [-1.014, 6.678, -13.289], [1.396, 2.524, -13.24], [-1.019, 4.006, -13.043], [1.352, 8.046, -13.091], [-3.33, 8.005, -13.03], [1.387, 5.296, -13.037], [-1.013, 9.454, -13.005], [3.817, 4.008, -12.941], [3.126, 5.522, -10.871], [-0.015, 10.969, -10.852], [0.025, 5.524, -10.825], [-1.568, 8.298, -10.789], [1.572, 2.743, -10.672], [1.6, 8.302, -10.658], [-1.56, 6.46, -10.081], [3.104, 3.62, -10.084], [1.561, 0.985, -10.058], [0.046, 3.613, -10.063], [1.606, 6.438, -10.038], [0.0, 9.213, -10.005], [-1.58, 6.446, -8.105], [1.599, 6.436, -8.095], [-0.0, 9.207, -8.072], [3.181, 3.674, -8.08], [0.001, 3.67, -8.075], [1.587, 0.922, -8.066], [0.002, 5.512, -7.475], [-1.602, 8.283, -7.469], [3.192, 5.511, -7.473], [-3.178, 5.521, -7.472], [4.776, 2.767, -7.465], [1.595, 2.759, -7.442], [1.598, 8.283, -5.508], [-1.594, 8.28, -5.502], [3.189, 5.52, -5.502], [0.001, 5.523, -5.506], [-0.001, 0.001, -5.496], [1.594, 2.761, -5.486], [-0.0, 9.203, -4.881], [-3.188, 9.201, -4.875], [1.596, 6.441, -4.881], [-1.593, 6.44, -4.878], [3.188, 3.681, -4.874], [-0.004, 3.683, -4.877], [0.0, 9.204, -2.917], [-3.188, 9.204, -2.917], [1.594, 6.443, -2.917], [-1.594, 6.443, -2.917], [3.188, 3.682, -2.917], [0.0, 3.682, -2.917], [1.594, 8.284, -2.277], [-1.594, 8.284, -2.277], [3.188, 5.522, -2.277], [0.0, 5.522, -2.277], [0.0, 0.0, -2.277], [1.594, 2.761, -2.277], [1.594, 8.284, -0.32], [-1.594, 8.284, -0.32], [3.188, 5.522, -0.32], [0.0, 5.522, -0.32], [0.0, 0.0, -0.32], [1.594, 2.761, -0.32], [0.0, 9.204, 0.32], [-3.188, 9.204, 0.32], [1.594, 6.443, 0.32], [-1.594, 6.443, 0.32], [3.188, 3.682, 0.32], [0.0, 3.682, 0.32], [0.0, 9.204, 2.277], [-3.188, 9.204, 2.277], [1.594, 6.443, 2.277], [-1.594, 6.443, 2.277], [3.188, 3.682, 2.277], [0.0, 3.682, 2.277], [1.594, 8.284, 2.917], [-1.594, 8.284, 2.917], [3.188, 5.522, 2.917], [0.0, 5.522, 2.917], [0.0, 0.0, 2.917], [1.594, 2.761, 2.917], [1.595, 8.286, 4.862], [-1.592, 8.287, 4.868], [3.189, 5.523, 4.87], [0.001, 5.524, 4.867], [-0.002, 0.004, 4.87], [1.596, 2.765, 4.859], [0.003, 9.207, 5.504], [-3.189, 9.215, 5.506], [1.595, 6.445, 5.505], [-1.594, 6.444, 5.504], [3.18, 3.681, 5.52], [0.006, 3.679, 5.511], [1.594, 0.938, 7.45], [0.011, 3.676, 7.457], [1.597, 6.454, 7.453], [-1.604, 6.438, 7.454], [0.01, 9.207, 7.454], [3.179, 3.683, 7.473], [-1.604, 8.292, 8.064], [0.008, 0.016, 8.068], [0.003, 5.514, 8.077], [-1.586, 2.77, 8.084], [1.592, 8.281, 8.11], [1.585, 2.76, 8.185], [-1.56, 8.27, 10.004], [-0.002, 5.558, 10.015], [4.764, 2.757, 10.006], [3.165, 5.52, 10.022], [1.587, 8.289, 10.096], [1.605, 2.765, 10.161], [-0.024, 9.235, 10.582], [-1.577, 6.457, 10.616], [1.595, 6.411, 10.643], [3.227, 3.712, 10.653], [-3.172, 9.124, 10.791], [-0.064, 3.72, 10.811], [-0.489, 9.688, 12.663], [-3.098, 8.482, 12.605], [-0.515, 4.131, 12.634], [-0.852, 6.924, 12.672], [1.6, 5.635, 12.686], [-0.712, 1.395, 12.705], [1.809, 2.752, 12.878], [-3.022, 5.458, 12.882], [-1.469, 8.39, 14.871], [-1.471, 2.854, 14.868], [0.945, 4.242, 14.888], [0.905, 1.352, 14.884], [-3.857, 6.961, 14.954], [0.843, 6.949, 14.874], [-1.388, 5.545, 14.973], [3.388, 2.808, 14.916], [-0.686, 4.244, 17.104], [-3.102, 8.368, 17.088], [-0.692, 9.745, 17.11], [1.716, 5.604, 17.093], [-3.077, 5.595, 17.134], [-0.697, 1.463, 17.109], [-0.69, 7.019, 17.134], [1.708, 2.832, 17.089], [2.485, 4.194, 19.282], [0.12, 8.386, 19.312], [-2.286, 6.969, 19.339], [0.127, 2.835, 19.306], [0.108, 5.612, 19.309], [2.499, 1.444, 19.308], [-2.264, 4.221, 19.312], [0.115, 0.084, 19.317]]}, "structure_relaxed_in_r2scan": {"lattice_angstrom": [[4.783, 2.761, 0.0], [-4.783, 8.284, 0.0], [2.688, -1.065, 36.771]], "species": ["V", "V", "Pd", "Pd", "Pd", "Pd", "Pd", "Pd", "V", "Ga", "Pd", "Pd", "Pd", "Pd", "Pd", "Pd", "Ga", "Ga", "Ga", "Ga", "V", "Ga", "N", "N", "N", "N", "N", "N", "Ga", "Ga", "Ga", "Ga", "Ga", "Ga", "N", "N", "N", "N", "N", "N", "Ga", "Ga", "Ga", "Ga", "Ga", "Ga", "N", "N", "N", "N", "N", "N", "Ga", "Ga", "Ga", "Ga", "Ga", "Ga", "N", "N", "N", "N", "N", "N", "Ga", "Ga", "Ga", "Ga", "Ga", "Ga", "N", "N", "N", "N", "N", "N", "Ga", "Ga", "Ga", "Ga", "Ga", "Ga", "N", "N", "N", "N", "N", "N", "Ga", "Ga", "Ga", "Ga", "Ga", "Ga", "N", "N", "N", "N", "N", "N", "Ga", "Ga", "Ga", "Ga", "Ga", "Ga", "N", "N", "N", "N", "N", "N", "Ga", "Ga", "Ga", "Ga", "Ga", "Ga", "N", "N", "N", "N", "N", "N", "Pd", "V", "V", "Pd", "Pd", "Pd", "Pd", "Pd", "Pd", "Pd", "Pd", "Pd", "Pd", "V", "Pd", "V", "V", "V", "Pd", "Pd", "Pd", "Pd", "Pd", "Pd", "V", "V", "Pd", "Pd", "Pd", "Pd", "Pd", "Pd"], "cartesian_positions_angstrom": [[0.594, 9.505, -15.238], [3.021, 5.317, -15.215], [0.549, 3.987, -15.36], [-1.783, 8.132, -15.275], [-1.826, 5.348, -15.31], [0.582, 6.696, -15.298], [0.612, 1.153, -15.307], [3.028, 2.584, -15.301], [-1.029, 6.691, -13.298], [1.396, 2.566, -13.305], [-1.038, 4.042, -13.05], [1.327, 8.08, -13.126], [-3.342, 8.046, -13.016], [1.373, 5.322, -13.042], [-1.044, 9.499, -13.005], [3.794, 4.048, -12.957], [3.109, 5.529, -10.93], [-0.017, 10.949, -10.894], [0.024, 5.534, -10.868], [-1.566, 8.29, -10.833], [1.574, 2.735, -10.692], [1.598, 8.298, -10.704], [-1.567, 6.456, -10.084], [3.09, 3.592, -10.08], [1.554, 1.0, -10.057], [0.072, 3.6, -10.067], [1.609, 6.438, -10.04], [0.002, 9.206, -10.01], [-1.581, 6.447, -8.125], [1.599, 6.437, -8.114], [0.001, 9.204, -8.09], [3.185, 3.672, -8.092], [0.004, 3.674, -8.088], [1.59, 0.923, -8.074], [0.002, 5.513, -7.474], [-1.602, 8.283, -7.466], [3.195, 5.51, -7.477], [-3.177, 5.521, -7.468], [4.779, 2.767, -7.466], [1.596, 2.76, -7.444], [1.6, 8.282, -5.514], [-1.595, 8.28, -5.506], [3.189, 5.52, -5.51], [0.0, 5.521, -5.512], [-0.001, -0.001, -5.502], [1.594, 2.761, -5.492], [0.002, 9.202, -4.879], [-3.188, 9.202, -4.873], [1.596, 6.44, -4.88], [-1.59, 6.442, -4.875], [3.19, 3.682, -4.872], [-0.002, 3.681, -4.875], [0.0, 9.204, -2.917], [-3.188, 9.204, -2.917], [1.594, 6.443, -2.917], [-1.594, 6.443, -2.917], [3.188, 3.682, -2.917], [0.0, 3.682, -2.917], [1.594, 8.284, -2.277], [-1.594, 8.284, -2.277], [3.188, 5.522, -2.277], [0.0, 5.522, -2.277], [0.0, 0.0, -2.277], [1.594, 2.761, -2.277], [1.594, 8.284, -0.32], [-1.594, 8.284, -0.32], [3.188, 5.522, -0.32], [0.0, 5.522, -0.32], [0.0, 0.0, -0.32], [1.594, 2.761, -0.32], [0.0, 9.204, 0.32], [-3.188, 9.204, 0.32], [1.594, 6.443, 0.32], [-1.594, 6.443, 0.32], [3.188, 3.682, 0.32], [0.0, 3.682, 0.32], [0.0, 9.204, 2.277], [-3.188, 9.204, 2.277], [1.594, 6.443, 2.277], [-1.594, 6.443, 2.277], [3.188, 3.682, 2.277], [0.0, 3.682, 2.277], [1.594, 8.284, 2.917], [-1.594, 8.284, 2.917], [3.188, 5.522, 2.917], [0.0, 5.522, 2.917], [0.0, 0.0, 2.917], [1.594, 2.761, 2.917], [1.592, 8.281, 4.869], [-1.595, 8.282, 4.872], [3.186, 5.518, 4.874], [-0.002, 5.519, 4.872], [-0.005, -0.0, 4.875], [1.593, 2.761, 4.864], [0.0, 9.204, 5.505], [-3.191, 9.21, 5.505], [1.593, 6.439, 5.507], [-1.596, 6.439, 5.505], [3.179, 3.678, 5.522], [0.003, 3.675, 5.512], [1.591, 0.927, 7.454], [0.003, 3.671, 7.462], [1.592, 6.442, 7.462], [-1.606, 6.43, 7.46], [0.002, 9.199, 7.461], [3.179, 3.678, 7.481], [-1.609, 8.282, 8.07], [0.004, 0.007, 8.074], [-0.001, 5.505, 8.088], [-1.589, 2.763, 8.096], [1.587, 8.272, 8.1], [1.582, 2.752, 8.173], [-1.572, 8.25, 10.023], [-0.018, 5.544, 10.042], [4.761, 2.743, 10.023], [3.16, 5.509, 10.049], [1.582, 8.278, 10.083], [1.6, 2.753, 10.146], [-0.026, 9.216, 10.577], [-1.595, 6.439, 10.632], [1.587, 6.411, 10.644], [3.218, 3.695, 10.664], [-3.176, 9.12, 10.8], [-0.059, 3.701, 10.834], [-0.454, 9.637, 12.646], [-3.115, 8.509, 12.641], [-0.495, 4.101, 12.679], [-0.807, 6.889, 12.706], [1.609, 5.625, 12.664], [-0.696, 1.36, 12.712], [1.843, 2.755, 12.842], [-2.99, 5.441, 12.873], [-1.454, 8.423, 14.859], [-1.484, 2.876, 14.845], [0.935, 4.243, 14.862], [0.91, 1.394, 14.871], [-3.833, 6.998, 14.934], [0.891, 6.964, 14.84], [-1.39, 5.567, 14.977], [3.384, 2.805, 14.898], [-0.704, 4.269, 17.08], [-3.078, 8.398, 17.051], [-0.677, 9.754, 17.085], [1.713, 5.609, 17.078], [-3.08, 5.603, 17.11], [-0.699, 1.47, 17.076], [-0.682, 7.036, 17.104], [1.713, 2.848, 17.063], [2.508, 4.24, 19.234], [0.093, 8.414, 19.289], [-2.283, 7.003, 19.287], [0.114, 2.853, 19.28], [0.099, 5.637, 19.283], [2.488, 1.472, 19.26], [-2.265, 4.253, 19.291], [0.122, 0.109, 19.266]]}}, {"contact_face": "(001)", "contact_strains_percent": [1.7, -2.1], "area_angstrom2": 44.0, "formula": "Ga43N40Pd34V9", "electron_barrier_eV": 1.66, "hole_barrier_eV": 1.49, "interface_energy_J_per_m2": 1.12, "rough_electron_barrier_at_the_opposite_face_eV": 1.49, "k_mesh": [6, 4, 1], "largest_force_eV_per_angstrom": 0.107, "relaxation_settled": true, "thickest_mixed_layer_angstrom": 0.3, "contact_atoms": 43, "contact_atoms_over_3.6_angstrom_from_the_semiconductors": 28, "structure_from_the_learned_potential": {"lattice_angstrom": [[4.783, 2.761, 0.0], [-6.377, 5.523, 0.0], [-3.376, 0.507, 36.235]], "species": ["Pd", "V", "V", "Pd", "Pd", "V", "Pd", "Pd", "Pd", "Pd", "Pd", "Pd", "Ga", "Ga", "Ga", "Ga", "Ga", "N", "N", "N", "N", "N", "Ga", "Ga", "Ga", "Ga", "Ga", "N", "N", "N", "N", "N", "Ga", "Ga", "Ga", "Ga", "Ga", "N", "N", "N", "N", "N", "Ga", "Ga", "Ga", "Ga", "Ga", "N", "N", "N", "N", "N", "Ga", "Ga", "Ga", "Ga", "Ga", "N", "N", "N", "N", "N", "Ga", "Ga", "Ga", "Ga", "Ga", "N", "N", "N", "N", "N", "Ga", "Ga", "Ga", "Ga", "Ga", "N", "N", "N", "N", "N", "Ga", "Ga", "Ga", "Ga", "Ga", "N", "N", "N", "N", "N", "Pd", "Ga", "Ga", "Ga", "Pd", "Pd", "Pd", "Pd", "Pd", "Pd", "V", "Pd", "Pd", "Pd", "V", "V", "Pd", "Pd", "Pd", "Pd", "Pd", "Pd", "Pd", "Pd", "Pd", "V", "V", "V", "Pd", "Pd", "Pd", "Pd", "Pd", "Pd"], "cartesian_positions_angstrom": [[-1.653, 2.728, -14.84], [-2.975, 5.036, -14.874], [-0.315, 0.431, -14.874], [-0.586, 6.424, -14.816], [2.078, 1.807, -14.816], [0.762, 4.123, -14.821], [0.188, 2.258, -12.936], [-1.143, 4.56, -12.939], [-3.516, 3.164, -12.94], [2.579, 3.656, -12.942], [-4.806, 5.499, -12.916], [-2.424, 6.898, -12.916], [-1.592, 2.758, -10.815], [1.597, 2.74, -10.717], [-0.013, 5.528, -10.716], [-3.185, 5.52, -10.723], [-1.59, 8.28, -10.722], [-0.001, 3.676, -10.07], [3.195, 3.684, -10.069], [-3.179, 3.678, -10.069], [1.596, 0.914, -10.038], [-1.594, 6.44, -10.036], [-0.003, 3.676, -8.1], [3.19, 3.684, -8.095], [-3.183, 3.676, -8.095], [1.595, 0.915, -8.074], [-1.595, 6.44, -8.074], [0.004, 5.517, -7.469], [1.595, 2.761, -7.47], [-1.593, 2.758, -7.467], [-0.004, -0.002, -7.461], [-3.188, 5.514, -7.461], [-3.188, 5.519, -5.501], [-1.593, 2.761, -5.506], [0.003, 5.52, -5.507], [-0.001, 0.0, -5.501], [1.595, 2.762, -5.507], [-4.782, 6.443, -4.875], [-3.188, 3.679, -4.873], [-1.593, 6.441, -4.875], [3.188, 3.681, -4.873], [0.0, 3.68, -4.874], [-4.783, 6.443, -2.917], [-3.188, 3.682, -2.917], [-1.594, 6.443, -2.917], [3.188, 3.682, -2.917], [0.0, 3.682, -2.917], [-3.188, 5.522, -2.277], [-1.594, 2.761, -2.277], [0.0, 5.522, -2.277], [0.0, 0.0, -2.277], [1.594, 2.761, -2.277], [-3.188, 5.522, -0.32], [-1.594, 2.761, -0.32], [0.0, 5.522, -0.32], [0.0, 0.0, -0.32], [1.594, 2.761, -0.32], [-4.783, 6.443, 0.32], [-3.188, 3.682, 0.32], [-1.594, 6.443, 0.32], [3.188, 3.682, 0.32], [0.0, 3.682, 0.32], [-4.783, 6.443, 2.277], [-3.188, 3.682, 2.277], [-1.594, 6.443, 2.277], [3.188, 3.682, 2.277], [0.0, 3.682, 2.277], [-3.188, 5.522, 2.917], [-1.594, 2.761, 2.917], [0.0, 5.522, 2.917], [0.0, 0.0, 2.917], [1.594, 2.761, 2.917], [-3.18, 5.509, 4.864], [-1.59, 2.779, 4.884], [0.015, 5.522, 4.885], [-0.014, -0.006, 4.848], [1.584, 2.78, 4.864], [-4.789, 6.442, 5.411], [-3.184, 3.68, 5.565], [-1.586, 6.439, 5.492], [3.187, 3.694, 5.492], [-0.001, 3.69, 5.565], [-4.797, 6.437, 7.327], [-1.636, 6.426, 7.438], [3.151, 3.66, 7.437], [0.042, 3.661, 7.551], [-3.188, 3.734, 7.551], [1.625, 2.703, 8.057], [-3.228, 5.582, 8.059], [4.784, 2.766, 8.003], [-1.588, 2.738, 8.159], [-0.021, 5.544, 8.158], [2.446, 1.423, 9.751], [0.069, 0.046, 9.92], [-0.124, 5.755, 10.056], [-1.461, 2.548, 10.056], [-2.084, 6.457, 11.656], [2.952, 3.261, 11.659], [-4.466, 5.074, 11.659], [0.56, 1.89, 11.66], [-3.176, 2.771, 11.804], [-0.787, 4.158, 11.803], [-6.342, 5.546, 13.588], [2.422, 1.405, 13.574], [-0.264, 6.044, 13.635], [-1.282, 2.285, 13.636], [1.101, 3.683, 13.692], [-2.643, 4.638, 13.693], [-3.161, 2.783, 15.562], [0.567, 1.857, 15.575], [-2.104, 6.469, 15.576], [-0.77, 4.163, 15.563], [2.952, 3.234, 15.576], [-4.49, 5.092, 15.575], [-2.63, 4.621, 17.51], [1.091, 3.705, 17.51], [0.031, 0.021, 17.519], [2.418, 1.399, 17.521], [-0.239, 6.006, 17.516], [-1.301, 2.318, 17.511], [-4.485, 5.083, 19.457], [-0.771, 4.158, 19.447], [2.952, 3.243, 19.452], [-2.102, 6.461, 19.45], [-3.159, 2.781, 19.454], [0.561, 1.862, 19.453]]}, "structure_relaxed_in_r2scan": {"lattice_angstrom": [[4.783, 2.761, 0.0], [-6.377, 5.523, 0.0], [-3.398, 0.496, 36.222]], "species": ["Pd", "V", "V", "Pd", "Pd", "V", "Pd", "Pd", "Pd", "Pd", "Pd", "Pd", "Ga", "Ga", "Ga", "Ga", "Ga", "N", "N", "N", "N", "N", "Ga", "Ga", "Ga", "Ga", "Ga", "N", "N", "N", "N", "N", "Ga", "Ga", "Ga", "Ga", "Ga", "N", "N", "N", "N", "N", "Ga", "Ga", "Ga", "Ga", "Ga", "N", "N", "N", "N", "N", "Ga", "Ga", "Ga", "Ga", "Ga", "N", "N", "N", "N", "N", "Ga", "Ga", "Ga", "Ga", "Ga", "N", "N", "N", "N", "N", "Ga", "Ga", "Ga", "Ga", "Ga", "N", "N", "N", "N", "N", "Ga", "Ga", "Ga", "Ga", "Ga", "N", "N", "N", "N", "N", "Pd", "Ga", "Ga", "Ga", "Pd", "Pd", "Pd", "Pd", "Pd", "Pd", "V", "Pd", "Pd", "Pd", "V", "V", "Pd", "Pd", "Pd", "Pd", "Pd", "Pd", "Pd", "Pd", "Pd", "V", "V", "V", "Pd", "Pd", "Pd", "Pd", "Pd", "Pd"], "cartesian_positions_angstrom": [[-1.643, 2.734, -14.83], [-2.949, 5.052, -14.861], [-0.3, 0.441, -14.858], [-0.556, 6.42, -14.8], [2.092, 1.832, -14.799], [0.782, 4.136, -14.786], [0.198, 2.266, -12.935], [-1.129, 4.561, -12.937], [-3.501, 3.174, -12.925], [2.593, 3.668, -12.926], [-4.766, 5.52, -12.93], [-2.386, 6.92, -12.93], [-1.59, 2.762, -10.822], [1.582, 2.741, -10.731], [-0.023, 5.518, -10.733], [-3.191, 5.522, -10.757], [-1.593, 8.281, -10.759], [-0.009, 3.674, -10.048], [3.192, 3.685, -10.071], [-3.184, 3.68, -10.072], [1.593, 0.914, -10.037], [-1.6, 6.443, -10.039], [-0.01, 3.674, -8.102], [3.184, 3.683, -8.111], [-3.189, 3.675, -8.111], [1.589, 0.911, -8.091], [-1.604, 6.441, -8.092], [-0.003, 5.519, -7.464], [1.592, 2.759, -7.463], [-1.602, 2.756, -7.458], [-0.01, -0.001, -7.456], [-3.193, 5.512, -7.456], [-3.191, 5.518, -5.506], [-1.598, 2.759, -5.508], [-0.001, 5.52, -5.511], [-0.005, -0.001, -5.506], [1.592, 2.76, -5.51], [-4.785, 6.441, -4.87], [-3.191, 3.678, -4.868], [-1.596, 6.44, -4.87], [3.185, 3.68, -4.868], [-0.002, 3.68, -4.87], [-4.783, 6.443, -2.917], [-3.188, 3.682, -2.917], [-1.594, 6.443, -2.917], [3.188, 3.682, -2.917], [0.0, 3.682, -2.917], [-3.188, 5.522, -2.277], [-1.594, 2.761, -2.277], [0.0, 5.522, -2.277], [0.0, 0.0, -2.277], [1.594, 2.761, -2.277], [-3.188, 5.522, -0.32], [-1.594, 2.761, -0.32], [0.0, 5.522, -0.32], [0.0, 0.0, -0.32], [1.594, 2.761, -0.32], [-4.783, 6.443, 0.32], [-3.188, 3.682, 0.32], [-1.594, 6.443, 0.32], [3.188, 3.682, 0.32], [0.0, 3.682, 0.32], [-4.783, 6.443, 2.277], [-3.188, 3.682, 2.277], [-1.594, 6.443, 2.277], [3.188, 3.682, 2.277], [0.0, 3.682, 2.277], [-3.188, 5.522, 2.917], [-1.594, 2.761, 2.917], [0.0, 5.522, 2.917], [0.0, 0.0, 2.917], [1.594, 2.761, 2.917], [-3.181, 5.508, 4.868], [-1.588, 2.778, 4.891], [0.017, 5.522, 4.891], [-0.013, -0.006, 4.85], [1.584, 2.778, 4.868], [-4.791, 6.44, 5.407], [-3.18, 3.682, 5.568], [-1.586, 6.439, 5.488], [3.188, 3.694, 5.488], [0.003, 3.691, 5.567], [-4.799, 6.437, 7.326], [-1.63, 6.431, 7.439], [3.158, 3.663, 7.439], [0.049, 3.66, 7.564], [-3.186, 3.74, 7.564], [1.636, 2.698, 8.048], [-3.226, 5.595, 8.048], [4.784, 2.766, 8.002], [-1.583, 2.739, 8.168], [-0.017, 5.548, 8.168], [2.43, 1.406, 9.757], [0.071, 0.045, 9.919], [-0.123, 5.736, 10.072], [-1.467, 2.558, 10.073], [-2.08, 6.464, 11.653], [2.952, 3.255, 11.647], [-4.476, 5.069, 11.658], [0.548, 1.875, 11.663], [-3.176, 2.77, 11.808], [-0.788, 4.156, 11.809], [-6.344, 5.546, 13.634], [2.423, 1.404, 13.56], [-0.263, 6.038, 13.64], [-1.288, 2.281, 13.639], [1.1, 3.686, 13.672], [-2.646, 4.636, 13.674], [-3.163, 2.78, 15.563], [0.565, 1.856, 15.57], [-2.106, 6.47, 15.574], [-0.771, 4.16, 15.562], [2.952, 3.232, 15.573], [-4.493, 5.094, 15.571], [-2.63, 4.618, 17.51], [1.09, 3.704, 17.515], [0.029, 0.024, 17.522], [2.419, 1.4, 17.524], [-0.239, 6.004, 17.527], [-1.303, 2.319, 17.522], [-4.486, 5.082, 19.455], [-0.772, 4.16, 19.448], [2.95, 3.245, 19.463], [-2.102, 6.463, 19.452], [-3.16, 2.783, 19.457], [0.561, 1.863, 19.469]]}}], "notes_on_the_results": {"notes": ["in 1 of its 2 cells the two crystals have mixed, so the interface isn't abrupt: the barrier there is that of the mixed layer found, and not of the contact's own crystal and face, and the interface energy includes the heat of that reaction, as far as this thin cell and short search let it go", "the search could add or remove atoms at the chemical potentials given, as if from a reservoir, and the interface energy includes what that gained; had the two crystals been their only source, with pure elements left over, the same cells would give 1.51 J/m², or less if those elements reacted in turn"]}, "run_times": ["structure search with the learned potential PET-MAD, 3 runs (126 to 186 atoms): 738 to 981 s each on 16 vCPUs (AMD EPYC).", "r²SCAN relaxation in our DFT code, 2 runs (126 to 156 atoms): 164 to 227 s each on 16 vCPUs (AMD EPYC).", "r²SCAN single point in our DFT code (156 atoms): 809 s on 16 vCPUs (AMD EPYC).", "r²SCAN single point in our DFT code (126 atoms): 298 s on 16 vCPUs (AMD EPYC)."]}